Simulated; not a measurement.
{"formula": "ScCu3Ge2", "space_group": "C2/m", "property": "Bader charges", "method": {"name": "r²SCAN, with Bader's analysis of the density", "program": "our DFT code", "known_error": "In our tests on over 100 crystals, our DFT code's and VASP's mean charges of an element differed by 0.01 e in the median, and by about 0.3 e at most, in perchlorates, where our DFT code's match a calculation with all the electrons."}, "notes": ["Sites are numbered by element in the order of the structure's list, and are given only where an element's atoms differ by 0.05 e or more.", "A Bader charge is not an oxidation state: in a salt it's usually smaller, and in an alloy it also counts how the atoms share the space.", "Our own script averages the atoms' charges, and gives any maximum of the density on a bond between two like atoms of a non-metal or metalloid to those atoms.", "Electrons between the atoms, as in an electride, count as an atom's unless the density has a maximum there."], "values": {"mean_charges_e": {"Sc": 1.57, "Cu": -0.15, "Ge": -0.57}, "charges_of_unlike_sites_e": {"Cu1": -0.08, "Cu2": -0.17, "Cu3": -0.19, "Ge1": -0.48, "Ge2": -0.65}, "mean_basin_volumes_Å3": {"Sc": 11.1, "Cu": 13.4, "Ge": 18.4}}, "structure": {"cell": {"a": 14.861, "b": 3.956, "c": 6.373, "beta": 109.87}, "sites": [["Sc", "4i", 0.1196, 0, 0.1696], ["Cu", "4i", 0.0718, 0, 0.6778], ["Cu", "4i", 0.3069, 0, 0.0979], ["Cu", "4i", 0.3619, 0, 0.5084], ["Ge", "4i", 0.2354, 0, 0.6939], ["Ge", "4i", 0.483, 0, 0.1858]], "relaxed_in": "r²SCAN", "starting_structure": "a calculated one from the Alexandria database"}, "ground_state": {"method": "r²SCAN", "program": "our DFT code", "energy_above_hull_meV_per_atom": 55, "magnetic_order": "none"}, "run_times": {"this_property": ["Our DFT code, r²SCAN single point with Bader charges (12 atoms, 512 k-points): 20 s on 16 vCPUs (AMD EPYC)."]}}